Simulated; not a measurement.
{"formula": "UO2(H3PO2)(H2PO2)2", "space_group": "P2_12_12_1", "property": "spin–orbit splittings at the band edges", "method": {"name": "r²SCAN with spin–orbit coupling", "program": "dft", "known_error": "In our tests on 11 semiconductors with no atom heavier than tellurium, r²SCAN's split-off energies were typically 5% under the measured ones (in Carrier and Wei, arXiv:cond-mat/0403409), while its gaps are usually too narrow, and its spin splittings have had only one test against measurement (Sakano et al., arXiv:1205.3005)."}, "notes": ["The bands, and so the gap, were made self-consistent with spin–orbit coupling, with no atom moved.", "Coordinates of k are in the reciprocal axes of the conventional cell.", "The remaining notes are on the crystal's structure and ground state.", "Where empty 5f levels set the gap, that in r²SCAN can be far narrower than a hybrid functional's, and we haven't tested it against measurement.", "With spin–orbit coupling a gap in r²SCAN is usually too narrow, so it needn't be nearer the real one than the gap without."], "caution": "The crystal's structure or ground state is in some doubt; see the notes after the results.", "structure": {"cell": {"a": 7.157, "b": 7.18, "c": 17.612}, "sites": [["U", "4a", 0.1936, 0.0243, 0.3772], ["H", "4a", -0.0001, 0.574, 0.3982], ["H", "4a", 0.0887, 0.9332, 0.5582], ["H", "4a", 0.1027, 0.6791, 0.7019], ["H", "4a", 0.2155, 0.2763, 0.5631], ["H", "4a", 0.2266, 0.4936, 0.2818], ["H", "4a", 0.2238, 0.8062, 0.1844], ["H", "4a", 0.2341, 0.5439, 0.4814], ["P", "4a", 0.0532, 0.616, 0.4729], ["P", "4a", 0.1394, 0.1933, 0.6279], ["P", "4a", 0.2143, 0.3539, 0.2261], ["O", "4a", 0.0327, 0.7931, 0.845], ["O", "4a", 0.0649, 0.8287, 0.4789], ["O", "4a", 0.0761, 0.0227, 0.9713], ["O", "4a", 0.1132, 0.9819, 0.6108], ["O", "4a", 0.1072, 0.4331, 0.1587], ["O", "4a", 0.1011, 0.2189, 0.4281], ["O", "4a", 0.1338, 0.1778, 0.2614], ["O", "4a", 0.22, 0.1762, 0.8294]], "relaxed_in": "r²SCAN", "starting_structure": "a calculated one from the Materials Project"}, "values": {"r²SCAN_gap_without_the_coupling_eV": 2.69, "r²SCAN_gap_with_the_coupling_eV": 2.37, "valence_top_at": "near k = (0.08, 0, 0)", "conduction_bottom_at": "near k = (0.08, 0, 0)", "valence_spin_splitting_meV": 2, "valence_spin_splitting_coefficient_α_eV_Å": "under 0.05", "conduction_spin_splitting_meV": 3, "conduction_spin_splitting_coefficient_α_eV_Å": "under 0.05"}, "ground_state": {"method": "r²SCAN", "program": "dft", "energy_above_hull_meV_per_atom": 109, "magnetic_order": "none"}, "notes_on_the_results": {"notes": ["Without the coupling, neither edge is a threefold level that lies clear of the other bands, so no split-off energy is given.", "Spins at the valence edge: the band's two branches lie 2.0 meV apart. The edge lies 0.073 Å⁻¹ from Γ, where time reversal makes them meet, and 1.1 meV higher than the band there. Near Γ they have no splitting that is linear in k, or one with a coefficient under 0.05 eV Å. The fit gives about 0.018, which is too small to be resolved here.", "Spins at the conduction edge: the band's two branches lie 2.8 meV apart. The edge lies 0.059 Å⁻¹ from the zone-boundary point k = (0, 0, 0.5), where time reversal makes them meet, and under 1 meV lower than the band there. Near that point they have no splitting that is linear in k, or one with a coefficient under 0.05 eV Å. The fit gives about 0.023, which is too small to be resolved here.", "The remaining notes are on the crystal's structure and ground state.", "The ground state's band edges weren't searched for again with spin–orbit coupling, so its gap with that may be too wide."]}, "run_times": {"this_property": ["r²SCAN+SOC single point with band energies (76 atoms, 12 k-points, with a search for the band edges over many further k-points): 5.6 min on 16 vCPUs (AMD EPYC)."]}}